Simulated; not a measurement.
{"formula": "K(IF5)2(HF2)", "space_group": "I4/mcm", "property": "orbital make-up of the electronic states", "method": {"name": "r²SCAN, with Löwdin's projections of the states", "program": "our DFT code", "known_error": "In our tests on 61 crystals, our DFT code and VASP agreed within 0.05 eV on a centre and 1 point on a share nine times in ten, but another choice of orbitals often changes a share by 10 to 60% of itself, and typically moves a centre by 0.1 eV, or by 0.3 for an early metal's d and 0.7 for a metal's p."}, "notes": ["Our DFT code projects the states on free atoms' orbitals, made orthogonal by Löwdin's method, and our own script averages over energy, so counts and shares are approximate.", "A shell's centre is the mean energy of the middle 80% of its filled states, over all its element's atoms, and its marks are the means around their 10% and 90% points. Its count includes its share of the bonds, so a formally empty shell has one too.", "What a shell has below the lowest energy that is counted, as in the 2s bands of N, O and F, is left out, so its count can be short.", "Energies are from the valence-band top, and states are counted down to −12 eV, or −17 for K 3p. A shell may have gaps between its marks, so its centre is a mean and needn't be a level. Weight in a distant band can pull a mark far out, and the centre too.", "The shares of the highest filled and the lowest empty state are means over any states that are degenerate with them. Those within 0.3 eV can differ, since a flatter band nearby can outweigh that state.", "The rest of the states lies in shells that aren't named, such as most elements' outer s, or in no orbital, as between the atoms. Most metals' empty p shells aren't projected on, so their neighbours' counts and shares take in part of that weight.", "These states are calculated without spin–orbit coupling, which would split I 5p.", "The remaining notes are on the crystal's structure and ground state.", "The gap of a halide in r²SCAN is typically 25 to 35% too narrow, by our tests.", "With spin–orbit coupling a gap in r²SCAN is usually too narrow, so it needn't be nearer the real one than the gap without."], "structure": {"cell": {"a": 9.812, "c": 10.586}, "sites": [["K", "4a", 0, 0, 0.25], ["H", "4b", 0, 0.5, 0.25], ["I", "8h", 0.157, 0.657, 0], ["F", "8g", 0, 0.5, 0.1422], ["F", "8h", 0.2907, 0.7907, 0], ["F", "32m", 0.0834, 0.2215, 0.3749]], "relaxed_in": "r²SCAN", "starting_structure": "a measured one from the Crystallography Open Database"}, "values": {"filled_shells": {"K 3p": {"electrons_per_atom": 6.0, "centre_eV": -9.73, "lower_mark_eV": -9.8, "upper_mark_eV": -9.6}, "H 1s": {"electrons_per_atom": 0.3, "centre_eV": -5.18, "lower_mark_eV": -6.3, "upper_mark_eV": -4.2}, "I 5p": {"electrons_per_atom": 1.8, "centre_eV": -5.87, "lower_mark_eV": -6.3, "upper_mark_eV": -2.1}, "F 2p": {"electrons_per_atom": 5.5, "centre_eV": -2.71, "lower_mark_eV": -5.5, "upper_mark_eV": -1.0}}, "shares_within_0.3_eV_of_the_valence_band_top_percent": {"F 2p": 80, "I 5p": 5, "the rest": 16}, "shares_within_0.3_eV_of_the_conduction_band_bottom_percent": {"I 5p": 51, "F 2p": 32, "H 1s": 1, "the rest": 16}, "shares_of_the_highest_filled_state_percent": {"F 2p": 79, "I 5p": 5, "the rest": 16}, "shares_of_the_lowest_empty_state_percent": {"I 5p": 48, "F 2p": 33, "H 1s": 1, "the rest": 18}}, "ground_state": {"method": "r²SCAN", "program": "our DFT code", "energy_above_hull_meV_per_atom": 0, "magnetic_order": "none"}, "notes_on_the_results": {"notes": ["The highest energy at which K 3p holds most of the states is −9.60 eV, and the next band begins 3.10 eV above that."]}, "run_times": {"this_property": ["Our DFT code, r²SCAN single point with density of states (32 atoms, 4×4×4 k-mesh, 8×8×8 k-mesh for the density of states): 44 s on 16 vCPUs (AMD EPYC)."]}}